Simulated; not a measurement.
{"material": "amorphous SiO₂/largely crystalline HfO₂ with an oxide layer of 75% Te and 25% La", "family": "dipole layers between amorphous silica and largely crystalline hafnia", "design": {"dopant": "Te", "codopant": "La", "share": 25}, "added_cations_1e14_per_cm2": {"La": 1.81, "Te": 5.44}, "method": "Learned potentials made this structure. NEP89 quenched the two films, and PET-MAD relaxed them, and then, with every mass set to 25 u, melted the middle of the stack at 5000 K, held it at 3200 K for 4.5 ps, cooled it to 1400 K in 9 ps and then to 100 K, and relaxed it. r²SCAN at 500 eV (PAW, Γ point, dipole correction) then relaxed it for up to 12 steps, towards 0.12 eV/Å. Atoms tagged 0 stayed where the potentials put them, and those tagged 2 moved as one body. The undoped stacks' and crystalline oxides' values were calculated beforehand in the DFT code, with the same PAW files. A threshold shift is the vacuum step of a blank, which is the same stack with a layer of HfO₂, less this stack's.", "check_against_measurements": "This method missed its check: for six elements, differences between mean shifts were 0.32 V off, where 0.25 was allowed and predicting no change gives 0.44. That supports a large change's direction, and not its size. The other quantities are unchecked. No measured shift was compared for Te.", "limits": "There is no silicon channel, gate metal or fixed charge, and the layer was put at the interface by hand. The potentials have no explicit long-range electrostatics. PET-MAD's energies favour large dipoles more than r²SCAN's do, so it probably exaggerates differences between layers. The slab's free faces can set its gap. The melt's height is fixed by an assumed volume for each oxide, which the added thickness mostly repeats.", "note": "This is one small glass. Its step scatters from glass to glass by 0.6 to 1.2 V, depending on the layer, so only the mean of many is a prediction. A state's shares are as the DFT code divides it among the atoms, and another division would give other shares.", "zero_of_the_shifts": "The blank only adds HfO₂ to HfO₂, which should shift nothing, yet its vacuum step lies 0.26 ± 0.05 V from that of the stack with no layer, for an unknown cause. So the zero of these shifts is unsure by about that much, and those from the blank were mostly more negative than the measured ones.", "threshold_shift_of_all_cells_V": {"mean": -0.716, "standard_error": 0.081, "cells": 128, "mean_from_the_stack_with_no_layer": -0.451}, "r2SCAN": {"vacuum_step_hafnia_less_silica_eV": 2.055, "slab_gap_eV": 1.243, "highest_filled_state_shares": {"O": 0.95, "Si": 0.0, "Hf": 0.05, "La": 0.0, "Te": 0.0}, "lowest_empty_state_shares": {"O": 0.49, "Si": 0.06, "Hf": 0.0, "La": 0.0, "Te": 0.45}, "threshold_shift_V": -3.95, "largest_force_left_eV_per_angstrom": 0.064, "dopants": {"La": {"effective_coordination_number": 3.44, "oxygen_bond_angstrom": 2.271, "share_of_its_oxygens_on_Si": 0.38, "share_of_its_oxygens_on_Hf": 0.62}, "Te": {"effective_coordination_number": 3.18, "oxygen_bond_angstrom": 1.901, "share_of_its_oxygens_on_Si": 0.6, "share_of_its_oxygens_on_Hf": 0.3}}, "Si_O_Si_bridges": 39, "oxygens_on_one_Si": 18, "O_O_bonds": 0}, "structure_from_the_learned_potentials": {"cell_angstrom": [10.5, 10.5, 30.0], "elements": "O O O O Si Si O Si Si Si Si O O Si O O O O Si O O O Si O O O Si Si O Si Si Si Si O O O O Si O O O Si O Si O O O O Si O O O O O O Si Si O Si O O O O O Si O O O O Si O O Hf O O O O O O O O O O O O O O Hf O Hf O Hf O O Hf O O O O O Hf Hf O Hf O O O O O Hf O Hf Hf Hf O Hf O Hf O Hf O O O O O O Hf Hf Hf O Hf O O O Hf Hf Hf O O O O Hf Hf O La O Te O Te O O O La O O O Te O Te O O O Te Te O O O", "tags": "11100110101111110100100100100100010101110111101110000011010011101010010111211112112221122211221212112121222222211222121212121112221211212112111211111111111111111111111", "positions_angstrom": [[9.357, 7.76, 12.306], [6.304, 6.19, 11.05], [9.434, 10.066, 13.552], [1.158, 9.436, 7.332], [10.282, 9.322, 8.139], [6.086, 9.586, 15.87], [5.134, 8.317, 15.821], [3.871, 9.848, 6.647], [1.192, 4.77, 9.954], [7.702, 5.45, 6.598], [3.864, 0.169, 9.56], [2.565, 7.005, 13.277], [0.998, 9.378, 12.083], [5.136, 6.379, 9.959], [3.358, 2.297, 20.991], [5.24, 0.332, 15.194], [6.388, 6.367, 6.399], [0.12, 1.236, 11.332], [8.786, 3.986, 8.991], [4.925, 8.612, 6.477], [10.193, 4.681, 9.357], [4.45, 1.598, 8.968], [5.206, 7.167, 7.16], [5.325, 8.452, 12.638], [5.641, 7.363, 8.725], [8.546, 9.056, 5.559], [7.877, 10.364, 13.81], [4.771, 2.083, 7.455], [7.656, 3.997, 5.864], [10.34, 8.794, 13.061], [1.164, 9.407, 5.721], [3.706, 4.853, 8.055], [9.131, 0.048, 5.962], [4.815, 4.953, 9.232], [3.899, 6.18, 7.119], [7.951, 3.652, 10.295], [9.299, 10.493, 7.591], [8.298, 4.011, 13.06], [3.806, 3.29, 14.724], [6.781, 9.93, 17.256], [9.624, 7.906, 7.678], [0.946, 10.399, 10.837], [0.524, 8.173, 14.368], [6.076, 9.352, 11.612], [5.078, 10.116, 10.524], [0.422, 7.996, 5.313], [2.47, 0.321, 10.406], [3.807, 6.838, 10.808], [2.753, 6.206, 11.895], [3.931, 3.467, 7.223], [6.352, 2.299, 7.323], [4.395, 0.877, 6.412], [0.125, 0.099, 5.255], [2.744, 9.601, 5.462], [7.473, 2.695, 12.521], [0.493, 2.674, 12.004], [9.46, 7.758, 6.043], [7.309, 8.595, 10.812], [7.792, 2.586, 6.669], [8.871, 6.288, 5.822], [8.084, 5.533, 12.549], [5.201, 3.0, 11.23], [3.321, 5.447, 18.099], [8.246, 1.367, 5.68], [7.868, 5.048, 15.922], [8.867, 2.793, 7.88], [1.357, 3.396, 10.809], [2.251, 5.004, 8.754], [7.91, 5.144, 8.204], [1.698, 7.042, 14.733], [3.472, 9.816, 8.235], [0.098, 9.604, 9.695], [1.908, 9.549, 19.32], [3.188, 6.221, 21.075], [1.585, 9.494, 24.742], [8.398, 7.848, 19.024], [3.234, 9.52, 21.101], [7.418, 4.027, 19.882], [9.135, 2.472, 20.973], [6.828, 5.996, 24.745], [8.865, 0.129, 18.807], [0.461, 6.036, 21.035], [1.9, 7.744, 22.925], [9.643, 9.499, 24.692], [9.639, 6.003, 24.7], [1.086, 5.59, 15.054], [0.761, 7.628, 19.08], [5.68, 0.746, 24.313], [4.43, 4.254, 22.732], [8.272, 6.0, 23.223], [9.896, 6.992, 16.654], [1.938, 6.024, 19.626], [4.43, 0.746, 22.727], [7.155, 4.248, 22.929], [7.259, 6.053, 19.191], [7.154, 0.748, 22.929], [3.421, 0.54, 18.986], [4.386, 6.006, 24.69], [5.95, 6.202, 20.642], [9.375, 4.377, 16.07], [5.684, 4.248, 24.317], [4.656, 7.618, 20.574], [7.154, 7.748, 22.931], [2.339, 2.385, 19.235], [1.903, 0.746, 22.925], [9.682, 0.748, 22.739], [9.642, 2.498, 24.694], [6.828, 9.498, 24.745], [1.9, 4.25, 22.919], [3.018, 9.496, 23.209], [4.387, 9.499, 24.682], [4.112, 7.172, 17.221], [9.74, 0.59, 20.582], [0.437, 0.746, 24.32], [9.681, 4.25, 22.74], [5.679, 7.747, 24.317], [0.919, 1.114, 19.613], [0.438, 4.247, 24.32], [5.795, 7.496, 18.484], [0.435, 7.745, 24.323], [4.66, 5.676, 15.898], [1.584, 5.993, 24.743], [8.488, 6.059, 21.012], [1.584, 2.5, 24.736], [2.58, 2.913, 17.325], [5.723, 9.373, 20.556], [4.523, 0.613, 20.65], [3.02, 5.998, 23.212], [8.27, 9.498, 23.221], [4.387, 2.499, 24.681], [9.725, 4.399, 20.542], [6.828, 2.498, 24.741], [7.271, 9.192, 14.746], [0.477, 9.428, 20.795], [8.272, 2.498, 23.219], [9.841, 7.708, 20.609], [3.019, 2.499, 23.207], [3.257, 7.918, 18.983], [9.456, 5.21, 18.67], [9.682, 7.745, 22.739], [1.196, 4.031, 19.703], [4.156, 3.946, 16.91], [7.214, 9.508, 19.229], [4.429, 7.746, 22.729], [5.728, 6.724, 14.117], [1.171, 9.871, 17.526], [6.004, 2.022, 14.655], [9.806, 3.559, 12.631], [6.757, 2.191, 10.833], [5.854, 2.72, 16.333], [2.54, 7.59, 15.968], [1.367, 5.966, 11.051], [9.794, 9.171, 16.966], [1.522, 2.549, 13.26], [6.373, 1.195, 19.799], [7.059, 4.921, 17.32], [0.198, 5.376, 16.992], [7.796, 1.209, 14.73], [6.874, 2.698, 18.661], [5.073, 3.319, 18.639], [3.402, 4.767, 12.376], [7.553, 4.016, 14.545], [8.189, 6.846, 11.045], [3.388, 2.947, 12.964], [6.934, 0.042, 12.451], [7.602, 6.465, 15.259], [8.41, 9.481, 21.079]]}, "structure_after_r2SCAN": {"cell_angstrom": [10.5, 10.5, 30.0], "elements": "O O O O Si Si O Si Si Si Si O O Si O O O O Si O O O Si O O O Si Si O Si Si Si Si O O O O Si O O O Si O Si O O O O Si O O O O O O Si Si O Si O O O O O Si O O O O Si O O Hf O O O O O O O O O O O O O O Hf O Hf O Hf O O Hf O O O O O Hf Hf O Hf O O O O O Hf O Hf Hf Hf O Hf O Hf O Hf O O O O O O Hf Hf Hf O Hf O O O Hf Hf Hf O O O O Hf Hf O La O Te O Te O O O La O O O Te O Te O O O Te Te O O O", "tags": "11100110101111110100100100100100010101110111101110000011010011101010010111211112112221122211221212112121222222211222121212121112221211212112111211111111111111111111111", "positions_angstrom": [[9.488, 7.566, 12.299], [6.356, 6.15, 11.018], [9.531, 9.946, 13.376], [1.158, 9.436, 7.332], [10.282, 9.322, 8.139], [6.4, 9.448, 15.941], [5.383, 8.23, 15.907], [3.871, 9.848, 6.647], [1.209, 4.727, 9.962], [7.702, 5.45, 6.598], [3.923, 0.147, 9.57], [2.705, 6.925, 13.262], [1.092, 9.225, 12.013], [5.174, 6.347, 9.956], [3.795, 2.308, 21.034], [5.508, 0.221, 15.377], [6.388, 6.367, 6.399], [0.218, 1.165, 11.372], [8.786, 3.986, 8.991], [4.925, 8.612, 6.477], [10.203, 4.667, 9.353], [4.45, 1.598, 8.968], [5.206, 7.167, 7.16], [5.338, 8.405, 12.612], [5.641, 7.363, 8.725], [8.546, 9.056, 5.559], [8.011, 10.258, 13.752], [4.771, 2.083, 7.455], [7.656, 3.997, 5.864], [10.454, 8.646, 13.03], [1.164, 9.407, 5.721], [3.706, 4.853, 8.055], [9.131, 0.048, 5.962], [4.849, 4.932, 9.198], [3.899, 6.18, 7.119], [7.948, 3.62, 10.273], [9.299, 10.493, 7.591], [8.424, 3.934, 13.058], [3.98, 3.271, 14.657], [7.235, 9.725, 17.259], [9.624, 7.906, 7.678], [1.017, 10.33, 10.852], [0.665, 8.09, 14.345], [6.128, 9.287, 11.612], [5.176, 10.076, 10.47], [0.422, 7.996, 5.313], [2.538, 0.261, 10.425], [3.831, 6.784, 10.77], [2.832, 6.119, 11.894], [3.931, 3.467, 7.223], [6.352, 2.299, 7.323], [4.395, 0.877, 6.412], [0.125, 0.099, 5.255], [2.744, 9.601, 5.462], [7.673, 2.572, 12.503], [0.606, 2.627, 11.99], [9.46, 7.758, 6.043], [7.402, 8.508, 10.875], [7.792, 2.586, 6.669], [8.871, 6.288, 5.822], [8.092, 5.43, 12.515], [5.356, 2.814, 11.252], [3.522, 5.378, 18.081], [8.246, 1.367, 5.68], [8.067, 4.937, 15.916], [8.867, 2.793, 7.88], [1.398, 3.308, 10.721], [2.251, 5.004, 8.754], [7.91, 5.144, 8.204], [1.843, 6.94, 14.737], [3.472, 9.816, 8.235], [0.125, 9.614, 9.679], [2.335, 9.608, 19.388], [3.6, 6.206, 21.07], [2.028, 9.505, 24.784], [8.689, 7.853, 19.084], [3.671, 9.517, 21.126], [7.582, 4.014, 19.926], [9.505, 2.503, 20.993], [7.271, 6.007, 24.786], [9.333, 0.205, 18.847], [0.87, 6.079, 21.075], [2.343, 7.755, 22.967], [10.086, 9.51, 24.734], [10.082, 6.014, 24.741], [1.25, 5.481, 14.989], [1.018, 7.625, 19.043], [6.123, 0.757, 24.355], [4.873, 4.264, 22.774], [8.715, 6.01, 23.265], [10.094, 6.817, 16.653], [2.287, 6.066, 19.67], [4.873, 0.757, 22.769], [7.598, 4.259, 22.971], [7.567, 6.026, 19.272], [7.597, 0.758, 22.97], [3.838, 0.57, 19.035], [4.829, 6.017, 24.732], [6.447, 6.344, 20.83], [9.558, 4.246, 16.05], [6.127, 4.259, 24.358], [5.034, 7.612, 20.613], [7.597, 7.759, 22.973], [2.788, 2.422, 19.294], [2.346, 0.757, 22.967], [10.125, 0.758, 22.78], [10.085, 2.508, 24.736], [7.272, 9.509, 24.787], [2.343, 4.261, 22.961], [3.461, 9.506, 23.251], [4.83, 9.51, 24.724], [4.318, 7.092, 17.26], [10.195, 0.64, 20.649], [0.88, 0.757, 24.362], [10.124, 4.261, 22.782], [6.122, 7.758, 24.359], [1.382, 1.156, 19.721], [0.881, 4.258, 24.362], [5.964, 7.123, 18.475], [0.878, 7.756, 24.365], [4.82, 5.614, 15.848], [2.027, 6.003, 24.785], [8.926, 6.024, 21.02], [2.027, 2.51, 24.778], [2.845, 2.847, 17.313], [6.103, 9.361, 20.446], [4.942, 0.618, 20.706], [3.463, 6.008, 23.253], [8.713, 9.509, 23.263], [4.83, 2.509, 24.723], [10.178, 4.394, 20.618], [7.271, 2.508, 24.782], [7.423, 9.064, 14.658], [0.881, 9.428, 20.81], [8.715, 2.508, 23.261], [10.192, 7.727, 20.658], [3.462, 2.51, 23.249], [3.546, 7.899, 19.003], [9.746, 5.068, 18.684], [10.125, 7.755, 22.781], [1.585, 4.049, 19.751], [4.38, 3.894, 16.901], [7.695, 9.637, 19.303], [4.872, 7.757, 22.771], [5.864, 6.666, 14.144], [1.632, 9.88, 17.583], [6.176, 1.863, 14.691], [9.933, 3.569, 12.555], [6.931, 2.06, 10.862], [6.062, 2.667, 16.301], [2.696, 7.508, 15.952], [1.416, 5.886, 11.08], [10.294, 9.002, 17.144], [1.647, 2.529, 13.226], [6.764, 1.204, 19.792], [7.285, 4.814, 17.323], [0.389, 5.207, 17.007], [7.976, 1.094, 14.678], [7.139, 2.747, 18.654], [5.289, 3.246, 18.629], [3.496, 4.659, 12.261], [7.717, 3.889, 14.533], [8.255, 6.749, 11.058], [3.516, 2.87, 12.948], [7.0, -0.01, 12.425], [7.774, 6.326, 15.204], [8.83, 9.529, 21.104]]}, "run_times": ["melt and quench of 2 cells with the learned potential PET-MAD, 64 runs (167 atoms): 2,096 to 5,328 s each on 4 vCPUs (AMD EPYC, Intel Xeon).", "r²SCAN relaxation, 128 runs (167 atoms): 142 to 1,165 s each on 16 vCPUs (AMD EPYC, Intel Xeon).", "HSE06 single point, 4 runs (167 atoms): 651 to 1,505 s each on 16 vCPUs (AMD EPYC, Intel Xeon)."]}